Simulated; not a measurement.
{"formula": "TmCo3B2", "space_group": "P6/mmm", "property": "optical response and colour of a metal", "method": {"name": "r²SCAN", "program": "our DFT code", "known_error": "In our tests on 21 metals, its reflectance near 633 nm missed the measured one by 4 percentage points in the median, but by 19 to 28 in copper, TiN and AuAl₂, and in an earlier test by 38 in VN."}, "notes": ["The spectrum is that of independent particles, without local fields or spin–orbit coupling. The free electrons' damping isn't calculated, but taken as 0.1 eV. The transitions between bands are smeared by 0.1 eV, and their lifetimes, which would smooth peaks and dips, are left out.", "A reflectance is a flat surface's at normal incidence, and the colour is that of its mirror reflection in daylight. They and ε are means over polarisations. The film is free-standing and has that mean ε, and the sunlight is AM1.5G. The sphere is far smaller than the wavelength, and a value for a range is a mean over photon energy.", "These are the figures of the magnetic order that is given, and can change much with that order. The plasma energy and colour can be far off if the moments are false. The 4f electrons of Tm are held in the core, so every transition from or to them is missing.", "The lowest plasmon is taken as the first energy at which ε₁ rises through zero with an ε₂ under 2, or under 5 if that zero is sharp. The strongest peak of energy loss can lie far higher. Over 8 eV ε₁ often grazes zero, so the plasmon can be many eV wide, and another zero could have counted. Its energy hasn't been tested against measurement.", "The remaining notes are on the crystal's structure and ground state.", "Tm is calculated as trivalent, with its 4f electrons held in the core, so their moment and levels are left out. Its PAW file is pslibrary's, regenerated with an added f projector that was set by agreement with VASP.", "r²SCAN puts the magnetic metals Cr, Fe and Co too low in energy beside many of their compounds, so one that has been made can seem unstable, most of all where that element is among its competing phases.", "r²SCAN can give a metal moments that are too large, or that the real one lacks, and can choose the wrong order."], "values": {"unscreened_plasma_energy_of_free_electrons_eV": 3.51, "least_unscreened_plasma_energy_over_polarisations_eV": 2.67, "polarisation_of_plasmon_and_onset": "along c", "lowest_plasmon_eV": 13.89, "interband_onset_eV": null, "reflectance_percent": {"450 nm": 46, "550 nm": 49, "633 nm": 57, "650 nm": 57}, "permittivity_at_633_nm": {"ε1": -1.6, "ε2": 20}, "interband_ε2": {"0.5 eV": 43, "0.75 eV": 41, "1 eV": 35, "1.25 eV": 27, "1.5 eV": 27, "2 eV": 19, "3 eV": 13, "5 eV": 7.5}, "plasmonic_quality_−ε1/ε2_at_633_nm": 0.08, "colour_CIELAB": {"L*": 77, "a*": 3, "b*": 5, "C*": 6}, "sunlight_absorbed_by_an_opaque_piece_percent": 44, "daylight_through_a_10_nm_film_percent": 27, "width_of_hyperbolic_range_eV": 0.0, "absorption_of_a_small_sphere_in_water_um2_per_um3": {"400 to 700 nm": 16, "700 to 1350 nm": 4.7}, "mean_interband_ε2_from_800_to_2500_nm": 34}, "structure": {"cell": {"a": 4.984, "c": 2.927}, "sites": [["Tm", "1a", 0, 0, 0], ["Co", "3g", 0.5, 0, 0.5], ["B", "2c", "1/3", "2/3", 0]], "relaxed_in": "r²SCAN", "starting_structure": "a measured one from the Crystallography Open Database"}, "ground_state": {"method": "r²SCAN", "program": "our DFT code", "energy_above_hull_meV_per_atom": 8, "magnetic_order_without_4f_moments": "ferrimagnetic", "kind_of_order_is_decided_in_this_method": false}, "notes_on_the_results": {"notes": ["The free electrons' plasma energy is 3.51 eV (2.7 across c and 4.7 along c). The plasmon is given for light polarised along c, where the crystal conducts best. That polarisation's ε₁ first rises through zero at 1.35 eV, but with an ε₂ of 24 that is too damped to count as a plasmon. The lowest zero that is sharp, or has little loss, is the plasmon at 13.89 eV.", "Up to 8 eV, the mean ε₂ of the transitions between bands has a local peak of 10 at 5.4 eV. For light polarised along c, the ε₂ of the transitions between bands is already over 1 at 0.3 eV, the lowest energy that is looked at, so no onset is given. A clear window, in which it stays under 1 just above the plasmon, is looked for only where the plasmon lies under 5 eV.", "At 633 nm, by axis, ε is 1.9 + 22i across c and −8.6 + 17i along c. Depending on the polarisation, it reflects 54% across c and 63% along c, a contrast of 10 points by the unrounded values.", "The absorption of a small sphere of it in water has no strong, clear peak between 0.5 and 5 eV, but rises to 41 μm² per μm³ by 5 eV. The sphere's plasmon needs ε₁ near −3.5 and a small ε₂.", "From 5.77 eV to 8 eV, the highest that is looked at, ε₁ is negative for one polarisation and positive for another, and that is the widest of several such stretches. But to count as hyperbolic it has to be larger in size than ε₂ in both, and no such range is 0.05 eV wide. Within that stretch it comes nearest at 7.64 eV, where ε is 1.4 + 5.5i across c and −2.0 + 5.8i along c."]}, "run_times": {"this_property": ["Our DFT code, r²SCAN single point with independent-particle optics (6 atoms, 1,700 k-points, 42 empty bands, spin-polarised): 3.7 min on 16 vCPUs (AMD EPYC)."]}}